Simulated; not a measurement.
{"formula": "BaAu3Si", "space_group": "R3m", "property": "orbital make-up of the electronic states", "method": {"name": "r²SCAN, with Löwdin's projections of the states", "program": "our DFT code", "known_error": "In our tests on 61 crystals, our DFT code and VASP agreed within 0.05 eV on a centre and 1 point on a share nine times in ten, but another choice of orbitals often changes a share by 10 to 60% of itself, and typically moves a centre by 0.1 eV, or by 0.3 for an early metal's d and 0.7 for a metal's p."}, "notes": ["Our DFT code projects the states on free atoms' orbitals, made orthogonal by Löwdin's method, and our own script averages over energy, so counts and shares are approximate.", "A shell's centre is the mean energy of the middle 80% of its filled states, over all its element's atoms, and its marks are the means around their 10% and 90% points. Its count includes its share of the bonds, so a formally empty shell has one too.", "Energies are from the Fermi level, and states are counted down to −12 eV, or −17 for Ba 5p and Si 3p. A shell may have gaps between its marks, so its centre is a mean and needn't be a level. Weight in a distant band can pull a mark far out, and the centre too.", "Densities of states are of both spins, and are converged to about 5%, except beside narrow peaks and in dips. Those at the Fermi level are averaged over about 0.1 eV, so beside a steep edge they take in its tail.", "The empty d shell of Ba is projected on for the shares, and not for the counts.", "The d shell of Ba is wide enough to take in part of the neighbours' states, so its weight at the Fermi level can be too high.", "These states are calculated without spin–orbit coupling, which would split Au 5d and Ba 5p."], "caution": "Some of these results are doubtful; see the notes after them.", "values": {"filled_shells": {"Ba 5p": {"electrons_per_atom": 6.0, "centre_eV": -14.14, "lower_mark_eV": -14.2, "upper_mark_eV": -13.7}, "Au 5d": {"electrons_per_atom": 9.7, "centre_eV": -5.14, "lower_mark_eV": -6.6, "upper_mark_eV": -3.9}, "Si 3p": {"electrons_per_atom": 3.4, "centre_eV": -4.16, "lower_mark_eV": -7.3, "upper_mark_eV": -1.2}}, "states_at_the_fermi_level_per_eV_per_atom": 0.29, "mean_states_per_eV_per_atom_in_ranges_from_the_fermi_level": {"−1.5 to 0 eV": 0.21, "−0.3 to 0 eV": 0.27, "0 to 0.3 eV": 0.37, "0 to 1.5 eV": 0.5}, "shares_at_the_fermi_level_percent": {"Ba 5d": 32, "Si 3p": 14, "Au 5d": 9, "the rest": 45}, "states_at_the_fermi_level_per_eV_per_atom_of_its_element": {"Ba 5d": 0.45, "Au 5d": 0.044, "Si 3p": 0.19}}, "structure": {"cell": {"a": 6.799, "c": 8.737}, "sites": [["Ba", "3a", 0, 0, 0], ["Au", "9b", 0.1405, 0.8595, 0.3588], ["Si", "3a", 0, 0, 0.5941]], "relaxed_in": "r²SCAN", "starting_structure": "a calculated one from the Alexandria database"}, "ground_state": {"method": "r²SCAN", "program": "our DFT code", "energy_above_hull_meV_per_atom": 0, "magnetic_order": "none"}, "notes_on_the_results": {"notes": ["Within 1.5 eV of the Fermi level the density of states, per eV and atom and averaged over about 0.1 eV, is highest (0.67) at +0.75 eV. Within 1.5 eV of the Fermi level it is lowest (0.062) at −1.00 eV.", "The rest of the states lies in shells that aren't named, such as most elements' outer s, or in no orbital, as between the atoms. At the Fermi level it is so large that the named shells are a poor description. Most metals' empty p shells aren't projected on, so their neighbours' counts and shares take in part of that weight."]}, "run_times": {"this_property": ["Our DFT code, r²SCAN single point with density of states, 2 runs (5 atoms, 7×7×7 k-mesh, 14×14×14 k-mesh for the density of states): 49 to 53 s each on 4 vCPUs (AMD EPYC).", "Of these, the runs added for the analysis of the shells (methods run: r²SCAN) used 3.5 vCPU-minutes.", "Of these, the runs added for the analysis of the Fermi level (methods run: r²SCAN) used 3.3 vCPU-minutes.", "A calculation may also rest on runs that weren't added for it."]}}